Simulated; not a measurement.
{"formula": "MnZr2TiS6", "space_group": "R3", "property": "orbital make-up of the electronic states", "method": {"name": "r²SCAN, with Löwdin's projections of the states", "program": "our DFT code", "known_error": "In our tests on 61 crystals, our DFT code and VASP agreed within 0.05 eV on a centre and 1 point on a share nine times in ten, but another choice of orbitals often changes a share by 10 to 60% of itself, and typically moves a centre by 0.1 eV, or by 0.3 for an early metal's d and 0.7 for a metal's p."}, "notes": ["Our DFT code projects the states on free atoms' orbitals, made orthogonal by Löwdin's method, and our own script averages over energy, so counts and shares are approximate.", "A shell's centre is the mean energy of the middle 80% of its filled states, over all its element's atoms, and its marks are the means around their 10% and 90% points. Its count includes its share of the bonds, so a formally empty shell has one too.", "Energies are from the Fermi level, and states are counted down to −12 eV, or −17 for Zr 4d, Ti 3d and S 3p. A shell may have gaps between its marks, so its centre is a mean and needn't be a level. Weight in a distant band can pull a mark far out, and the centre too.", "Densities of states are of both spins, and are converged to about 5%, except beside narrow peaks and in dips. Those at the Fermi level are averaged over about 0.1 eV, so beside a steep edge they take in its tail.", "The rest of the states lies in shells that aren't named, such as most elements' outer s, or in no orbital, as between the atoms. Most metals' empty p shells aren't projected on, so their neighbours' counts and shares take in part of that weight.", "The remaining notes are on the crystal's structure and ground state.", "Without a U, r²SCAN can turn an insulating sulfide or selenide with moments into a metal, as r²SCAN did GaV₄S₈ in our tests, though most such metals had no gap in HSE06 either.", "r²SCAN can give a metal moments that are too large, or that the real one lacks, and can choose the wrong order."], "caution": "The crystal's structure or ground state is in some doubt; see the notes after the results.", "values": {"filled_shells": {"Mn 3d": {"electrons_per_atom": 5.3, "centre_eV": -3.59, "lower_mark_eV": -5.2, "upper_mark_eV": -1.6}, "Zr 4d": {"electrons_per_atom": 2.6, "centre_eV": null, "lower_mark_eV": null, "upper_mark_eV": -1.1}, "Ti 3d": {"electrons_per_atom": 2.7, "centre_eV": -2.58, "lower_mark_eV": -7.2, "upper_mark_eV": -0.2}, "S 3p": {"electrons_per_atom": 4.8, "centre_eV": -4.02, "lower_mark_eV": -5.8, "upper_mark_eV": -2.2}}, "states_at_the_fermi_level_per_eV_per_atom": 0.19, "mean_states_per_eV_per_atom_in_ranges_from_the_fermi_level": {"−1.5 to 0 eV": 0.23, "−0.3 to 0 eV": 0.27, "0 to 0.3 eV": 0.3, "0 to 1.5 eV": 0.73}, "shares_at_the_fermi_level_percent": {"Ti 3d": 55, "Zr 4d": 23, "S 3p": 12, "Mn 3d": 5, "the rest": 5}, "states_at_the_fermi_level_per_eV_per_atom_of_its_element": {"Mn 3d": 0.099, "Zr 4d": 0.22, "Ti 3d": 1.05, "S 3p": 0.037}}, "structure": {"cell": {"a": 6.316, "c": 17.599}, "sites": [["Mn", "3a", 0, 0, 0], ["Zr", "3a", 0, 0, 0.1832], ["Zr", "3a", 0, 0, 0.6861], ["Ti", "3a", 0, 0, 0.5071], ["S", "9b", 0.015, 0.3498, 0.2606], ["S", "9b", 0.0108, 0.682, 0.0946]], "relaxed_in": "r²SCAN", "starting_structure": "a calculated one from the Alexandria database"}, "ground_state": {"method": "r²SCAN", "program": "our DFT code", "energy_above_hull_meV_per_atom": 77, "magnetic_order": "ferrimagnetic", "kind_of_order_is_decided_in_this_method": false}, "notes_on_the_results": {"notes": ["Part of Zr 4d lies far down, among the s bands, which pull its lower mark down to −11.2 eV, and can pull its centre too, which comes out at −4.63 eV, so neither is given as a value.", "Within 1.5 eV of the Fermi level the density of states, per eV and atom and averaged over about 0.1 eV, is highest (1.10) at +1.20 eV. Unaveraged, it is under 0.002, as in a gap or a very light band, from about −1.02 to −0.77 eV.", "The remaining notes are on the crystal's structure and ground state.", "The magnetic order is undecided, since the states that were compared may fill their orbitals differently.", "A distortion to a lower symmetry strains the crystal by up to 0.3% and shifts atoms by up to 0.05 Å, which is averaged out in the structure that is given."]}, "run_times": {"this_property": ["Our DFT code, r²SCAN single point with density of states (10 atoms, 294 k-points, 1,859-point k-mesh for the density of states, spin-polarised): 3.6 min on 16 vCPUs (AMD EPYC)."]}}